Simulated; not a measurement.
{"property": "core-level binding energies and their shifts (XPS)", "surface": "hydroxylated β-Ga₂O₃(010), with 5.8 terminal OH and 5.8 bridging OH per nm²", "species": "What this step leaves on the surface.", "step": "Surface group's replacement, on hydroxylated β-Ga₂O₃(010), with 5.8 terminal OH and 5.8 bridging OH per nm²: CF₃COOH replaces a surface OH with O₂CCF₃, releasing H₂O", "equation": "OH* + CF₃COOH → O₂CCF₃* + H₂O", "notation": "A star marks what is bound to the surface.", "molecules": ["CF₃COOH, trifluoroacetic acid", "H₂O, water"], "structure_from": "r²SCAN+rVV10 in our DFT code relaxed it, after a search with a learned potential. In that functional the step's energy is -0.67 eV, where a negative one is downhill. That doesn't show that the step occurs, and the product may have lower forms.", "series": ["Core levels after a step on several surfaces: CF₃COOH replaces a surface OH with O₂CCF₃, releasing H₂O, changing the surface", "Core levels after a step on hydroxylated β-Ga₂O₃(010), with 5.8 terminal OH and 5.8 bridging OH per nm²: HY replaces a surface OH with Y, releasing H₂O, changing the molecule HY"], "slab": "The slab was cut from the bulk crystal, with 6 planes, of which the lowest 2 are held. Water was split on it, at places that were sought with the learned potential PET-MAD and ranked in r²SCAN+rVV10. Its back has the same ending, which is held too. Here its cell has 89 O, 48 Ga, 31 H, 2 C and 3 F in all, on 1.37 nm², which makes 0.73 of the added species per nm². The clean face is metastable, as a rearranged form of a slab of 168 atoms lies about 0.9 eV lower in r²SCAN+rVV10.", "definition": "A binding energy is the energy that takes one electron out of that atom's core shell, with the other electrons relaxed and the nuclei held, as in the main line of an X-ray photoelectron spectrum (XPS). It counts from the clean face's vacuum level, with the substrate's own lines held where they are on the clean face, as spectra are aligned in practice. A measured spectrum counts from the sample's Fermi level, and so lies several eV lower, so it's the distances between the lines here, the substrate's included, that compare with one. A shift is this line less the other, so that a positive one is a higher binding energy. Its initial-state part is the change in the depth of the shell's Kohn–Sham level without a hole, and its final-state part is the rest, which is negative where the hole is better screened. Satellites, multiplets and vibrations are left out.", "method": "Plane-wave PAW DFT in VASP 6.6.1, in r²SCAN, HSE06 and PBEsol, all on that one structure, with a cutoff of 450 eV, real-space projectors, Gaussian smearing of 0.05 eV, the Γ point, and the Coulomb kernel cut off across the vacuum. The PAW files are O, Ga_d, H, C and F. Each energy is the difference of two self-consistent total energies, with and without the hole (ΔSCF). The hole is spherical and has no spin, and the rest of the core is frozen. The runs have no spin. The electron leaves the slab. Our own classical correction turns the thin slab, with a hole in every cell, into a thick solid with one hole. It treats the hole as a charge in a layered dielectric (after Komsa and Pasquarello, Phys. Rev. Lett. 110, 095505, 2013), whose permittivity is the slab's own answer to a field in r²SCAN. With a hole the bands' fillings are held, with few or no empty bands, so VASP's warnings of too few bands and of their order are expected. The energy is minimised until a step gains under 3 meV, or for at most 16 steps (twice, if those still gain over 30), in PBEsol from the ground state's orbitals, and then in each other functional from the last one's. That aims at the state which grows out of the ground state, though where the hole pulls an empty level down, electrons can drift into it. Charges are Bader's, from critic2, and count the hole's own. They're only a rough guide to a shift, since a hole makes its atom's basin swell, and the border between two atoms of one element moves easily. So a species' gain of Bader electrons overstates what the hole draws from the slab, most of all where its atom is bonded to the surface. A bond here is a distance within about 0.4 Å of the sum of two covalent radii.", "scale": "The calculation gives only differences, so each functional is made to match one measured line of each element, which no shift depends on: O 1s at 539.9 eV in H2O gas (as given by Ozaki et al., 2016); F 1s at 694.31 eV in HF gas (as given by Beach, 1985); C 1s at 290.84 eV in CH4 gas (as given by Wang and Chong, 2025); Ga 2p3/2 at 1116.4 eV from the Fermi level in gallium (as given by the X-Ray Data Booklet), with HSE06 made to match r²SCAN on GaMe3 gas instead. ", "known_errors": "Our lab check was on OH, water and small molecules on oxides, half of them on TiO₂. r²SCAN missed 14 measured shifts between two lines of one element in one sample by 0.30 eV on average, or 11% of their mean size (HSE06 by 0.31 eV and PBEsol by 0.29 eV), and by 1.1 at most, and had the right sign in 14 of the 14 of 0.2 eV or more. It missed 4 distances between lines of unlike elements by 0.34 eV on average, or 0.16% (HSE06 by 0.26 eV and PBEsol by 0.53 eV), and by 0.5 at most. That met our own marks. It had no case like this one, with such a species on this sort of substrate, so these values' errors may be larger. The scale of Ga is set in a metallic crystal, and carries over to other materials less well. On such scales r²SCAN's binding energies of gases were off from measurements by -0.1 to +0.1 eV for Sn, -1.2 to -0.3 eV for Ti, -1.1 to -0.3 eV for Cr, +0.3 to +0.4 eV for Fe and +0.2 to +0.9 eV for Co (at most 0.3%), and no other element was tested. A distance between such a line and another element's has that error too, and shifts between like compounds should be surer. On the molecules by which we chose the PAW files, r²SCAN's shifts differed on average from those of all-electron PySCF, whose whole core relaxes, by 0.03 eV for O (2%; 8 molecules; 0.05 eV in the final-state part alone), 0.03 eV for F (3%; 8 molecules; 0.01 eV in the final-state part alone), 0.05 eV for C (1%; 10 molecules; 0.03 eV in the final-state part alone) and 0.04 eV for Ga (2%; 4 molecules; 0.29 eV in the final-state part alone). In tests on a few insulators and semiconductors, a line moved by 0.03 eV on average and 0.16 at most with the holes twice as far apart, at the same coverage (21 holes, in PBEsol); by 0.03 eV on average and 0.10 at most with a thicker slab (9 holes, in PBEsol); by 0.01 eV on average and 0.08 at most with a finer k-mesh (15 holes, in PBEsol); by 0.03 eV on average and 0.13 at most with a cutoff of 600 eV and exact projectors (9 holes, in r²SCAN). Between our thin slabs of one compound, the distance of the substrate's own lines from each other varies by up to about 0.4 eV (0.7 in SrTiO₃). No shift of a surface species from a free molecule was checked against measurements, and such a one also has the error of the face's vacuum level. The lines are for this coverage, and include the field of the species in the other cells. In three PBEsol tests outside metals, a quarter of the coverage moved a line by 0.14 to 0.37 eV, or 14 to 27% of the species' change to the vacuum level. A line also depends on its structure: bonds 0.02 Å shorter moved one molecule's Hf 4f by 0.22 eV.", "substrate": {"about": "Its own lines are of a hole on one atom near the clean slab's middle, which is only 6 Å under its outermost atoms, moved by their initial-state shifts to the mean of that element's atoms there.", "binding_energy_eV": {"Ga 2p3/2": {"r²SCAN": 1122.49, "HSE06": 1122.66, "PBEsol": 1122.23}, "O 1s": {"r²SCAN": 535.74, "HSE06": 535.76, "PBEsol": 535.77}}, "standard_deviation_of_those_atoms'_levels_in_r²SCAN_eV": {"Ga": 0.1, "O": 0.19}, "electronic_permittivity_in_the_slab's_middle_in_r²SCAN": 3.7, "change_of_the_vacuum_level_from_the_clean_face's_in_r²SCAN_eV": 0.38}, "lines": [{"line": "O 1s", "atom": "O1", "which_is": "O in C2F3O2, bonded to C, and to Ga of the surface", "atoms_like_it_with_itself": 2, "bond_lengths_ang": {"C": [1.24], "surface Ga": [2.17]}, "height_over_the_clean_face's_outermost_heavy_atom_ang": 0.1, "binding_energy_eV": {"r²SCAN": 537.52, "HSE06": 537.54, "PBEsol": 537.47}, "shifts": [{"from": "the substrate's own line", "eV": {"r²SCAN": 1.78, "HSE06": 1.78, "PBEsol": 1.7}, "initial-state_part_in_r²SCAN_eV": 0.86, "final-state_part_in_r²SCAN_eV": 0.92}, {"from": "free CF3COOH's O bonded to C", "eV": {"r²SCAN": -1.94, "HSE06": -1.96, "PBEsol": -2.01}, "initial-state_part_in_r²SCAN_eV": -0.18, "final-state_part_in_r²SCAN_eV": -1.76}], "in_r²SCAN": {"bader_charge_without_and_with_the_hole_e": [-1.18, -0.69], "species'_gain_of_bader_electrons_with_the_hole": 0.17, "range_of_the_like_atoms'_initial-state_shifts_from_this_one_eV": [0.0, 0.13], "correction_for_the_hole's_images_already_included_eV": 2.59}}, {"line": "F 1s", "atom": "F2", "which_is": "F in C2F3O2, bonded to C", "atoms_like_it_with_itself": 3, "bond_lengths_ang": {"C": [1.34]}, "height_over_the_clean_face's_outermost_heavy_atom_ang": 2.4, "binding_energy_eV": {"r²SCAN": 693.35, "HSE06": 693.42, "PBEsol": 693.27}, "shifts": [{"from": "free CF3COOH's F bonded to C", "eV": {"r²SCAN": -1.22, "HSE06": -1.2, "PBEsol": -1.27}, "initial-state_part_in_r²SCAN_eV": -0.35, "final-state_part_in_r²SCAN_eV": -0.87}], "in_r²SCAN": {"bader_charge_without_and_with_the_hole_e": [-0.65, 0.09], "species'_gain_of_bader_electrons_with_the_hole": 0.09, "correction_for_the_hole's_images_already_included_eV": 2.93}}, {"line": "C 1s", "atom": "C3", "which_is": "C in C2F3O2, bonded to 2 O and C", "atoms_like_it_with_itself": 1, "bond_lengths_ang": {"O": [1.24, 1.27], "C": [1.54]}, "height_over_the_clean_face's_outermost_heavy_atom_ang": 0.5, "doubt": "Its energy was slow to settle, probably as electrons drifted into a level that the hole pulls down. So every functional's value may include some or all of that transfer, and a measured line may be split, or lie higher. ", "binding_energy_eV": {"r²SCAN": 294.21, "HSE06": 294.56, "PBEsol": 293.97}, "shifts": [{"from": "free CF3COOH's C bonded to 2 O and C", "eV": {"r²SCAN": -2.19, "HSE06": -2.09, "PBEsol": -2.28}, "initial-state_part_in_r²SCAN_eV": -0.48, "final-state_part_in_r²SCAN_eV": -1.71}], "in_r²SCAN": {"bader_charge_without_and_with_the_hole_e": [1.71, 0.52], "species'_gain_of_bader_electrons_with_the_hole": 0.24, "correction_for_the_hole's_images_already_included_eV": 2.61}}, {"line": "C 1s", "atom": "C4", "which_is": "C in C2F3O2, bonded to 3 F and C", "atoms_like_it_with_itself": 1, "bond_lengths_ang": {"F": [1.33, 1.34, 1.34], "C": [1.54]}, "height_over_the_clean_face's_outermost_heavy_atom_ang": 2.0, "binding_energy_eV": {"r²SCAN": 297.72, "HSE06": 298.0, "PBEsol": 297.46}, "shifts": [{"from": "free CF3COOH's C bonded to 3 F and C", "eV": {"r²SCAN": -1.42, "HSE06": -1.38, "PBEsol": -1.46}, "initial-state_part_in_r²SCAN_eV": -0.36, "final-state_part_in_r²SCAN_eV": -1.06}], "in_r²SCAN": {"bader_charge_without_and_with_the_hole_e": [1.9, 0.93], "species'_gain_of_bader_electrons_with_the_hole": 0.13, "correction_for_the_hole's_images_already_included_eV": 2.87}}, {"line": "Ga 2p3/2", "atom": "Ga5", "which_is": "surface Ga bonded to 4 O, and to 2 O of the species", "atoms_like_it_with_itself": 1, "bond_lengths_ang": {"O": [1.9, 1.91, 1.94, 1.97], "species O": [2.07, 2.17]}, "height_over_the_clean_face's_outermost_heavy_atom_ang": -1.9, "binding_energy_eV": {"r²SCAN": 1122.74, "HSE06": 1122.93, "PBEsol": 1122.46}, "shifts": [{"from": "the substrate's own line", "eV": {"r²SCAN": 0.25, "HSE06": 0.27, "PBEsol": 0.23}, "initial-state_part_in_r²SCAN_eV": 0.08, "final-state_part_in_r²SCAN_eV": 0.17}], "in_r²SCAN": {"bader_charge_without_and_with_the_hole_e": [1.98, 2.37], "correction_for_the_hole's_images_already_included_eV": 2.37}}], "agreement_of_the_functionals": {"shifts_whose_sign_they_agree_on": 6, "shifts_whose_sign_they_disagree_on": 0, "their_mean_span": "0.09 eV, or 6% of the shifts' mean size"}, "clean_face's_top_atoms'_binding_energies_in_r²SCAN_eV": ["O bonded to H and Ga, 0.2 Å deep: 536.30", "O bonded to H and Ga, 0.6 Å deep: 536.90", "Ga bonded to 4 O, 1.6 Å deep: 1122.52", "O bonded to H and 2 Ga, 1.7 Å deep: 536.92", "Ga bonded to 5 O, 1.9 Å deep: 1122.60", "Ga bonded to 6 O, 3.2 Å deep: 1122.49", "O bonded to 3 Ga, 1.9 Å deep: 535.66", "O bonded to 4 Ga, 3.3 Å deep: 535.92", "Ga bonded to 4 O, 3.4 Å deep: 1122.70"], "structure": {"about": "In Å, with z along the outward normal. The atoms with lines are numbered, and the rest of the species and the slab's nearest atoms follow.", "cell_ang": [[11.595, 0.0, 0.0], [-2.913, 11.854, 0.0], [0.0, 0.0, 25.0]], "atoms": ["O1 0.00 0.00 0.00", "F2 -2.30 -0.84 2.37", "C3 -1.15 -0.02 0.47", "C4 -1.38 0.05 1.98", "Ga5 -0.96 0.00 -1.94", "O -2.18 -0.05 -0.28", "F -1.83 1.28 2.30", "F -0.26 -0.18 2.66", "O -0.80 1.89 -1.94", "O -2.19 0.01 -3.40", "O -0.84 -1.93 -1.84", "O 0.44 0.10 -3.33", "H -3.47 -1.54 -1.06", "H -1.34 -2.44 -1.14", "H 1.36 2.41 -1.02", "Ga -0.96 -0.03 -4.91", "Ga 0.61 2.15 -3.27", "O -3.84 -1.93 -1.86", "O -3.90 2.01 -1.78", "H 2.49 -1.44 -1.13", "H 3.08 0.42 -0.10", "Ga -2.27 2.94 -1.72", "Ga -3.80 -0.82 -3.36", "Ga -0.78 -2.97 -3.37", "O 1.90 2.06 -1.76", "O 1.98 -1.96 -1.82", "H -4.44 2.35 -1.04", "Ga 1.98 -0.90 -3.36", "O -2.43 -3.50 -0.44", "O -0.74 1.95 -4.85", "H -3.08 3.85 0.26", "O -0.79 -1.95 -4.90"]}, "run_times": ["the ground state of a slab in VASP, in PBEsol and then r²SCAN and then HSE06, with its answer to a field (173 atoms): 5,318 s on 16 vCPUs (AMD EPYC).", "a core hole of a slab in VASP, in PBEsol and then r²SCAN and then HSE06, 5 runs (173 atoms): 2,784 to 4,662 s each on 16 vCPUs (AMD EPYC, Intel Xeon)."]}